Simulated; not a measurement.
{"formula": "Cs3Cd2SnF9", "space_group": "P-3m1", "property": "spin–orbit splittings at the band edges", "method": {"name": "r²SCAN with spin–orbit coupling", "program": "dft", "known_error": "In our tests on 11 semiconductors with no atom heavier than tellurium, r²SCAN's split-off energies were typically 5% under the measured ones (in Carrier and Wei, arXiv:cond-mat/0403409), while its gaps are usually too narrow, and its spin splittings have had only one test against measurement (Sakano et al., arXiv:1205.3005)."}, "notes": ["The bands, and so the gap, were made self-consistent with spin–orbit coupling, with no atom moved.", "The crystal has an inversion, which with time reversal keeps every level twofold, so no band's spins are split.", "The remaining notes are on the crystal's structure and ground state.", "The gap of a halide in r²SCAN is typically 25 to 35% too narrow, by our tests."], "structure": {"cell": {"a": 6.445, "c": 7.91}, "sites": [["Cs", "1a", 0, 0, 0], ["Cs", "2d", "1/3", "2/3", 0.3297], ["Cd", "2d", "1/3", "2/3", 0.8412], ["Sn", "1b", 0, 0, 0.5], ["F", "3e", 0.5, 0, 0], ["F", "6i", 0.1716, 0.8284, 0.6749]], "relaxed_in": "r²SCAN", "starting_structure": "a calculated one from the Alexandria database"}, "values": {"r²SCAN_gap_without_the_coupling_eV": 2.86, "r²SCAN_gap_with_the_coupling_eV": 2.85, "valence_top_at": "H", "conduction_bottom_at": "A", "valence_spin_splitting_meV": 0, "valence_spin_splitting_coefficient_α_eV_Å": 0, "conduction_spin_splitting_meV": 0, "conduction_spin_splitting_coefficient_α_eV_Å": 0}, "ground_state": {"method": "r²SCAN", "program": "dft", "energy_above_hull_meV_per_atom": 44, "magnetic_order": "none"}, "notes_on_the_results": {"notes": ["Without the coupling, neither edge is a threefold level that lies clear of the other bands, so no split-off energy is given."]}, "run_times": {"this_property": ["r²SCAN+SOC single point with band energies (15 atoms, 36 k-points, with a search for the band edges over many further k-points): 15 s on 16 vCPUs (Intel Xeon)."]}}